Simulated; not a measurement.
{"formula": "La3Ru4Ge4", "space_group": "I-43m", "property": "electric field gradients and quadrupole couplings", "method": {"name": "r²SCAN", "program": "dft", "known_error": "In our tests on 74 crystals, 83 quadrupole couplings of various elements lay typically 10% from the measured ones, and within 25% four times in five, though small ones can be far off."}, "notes": ["The gradients are for atoms at rest. Vzz is the tensor's principal value of largest size. A coupling is the size of eQVzz/h, for the isotope's tabulated quadrupole moment Q (Stone, IAEA, INDC(NDS)-0833, 2021)."], "caution": "Some of these results are doubtful; see the notes after them.", "structure": {"cell": {"a": 7.665}, "sites": [["La", "6b", 0, 0.5, 0.5], ["Ru", "8c", 0.129, 0.129, 0.129], ["Ge", "8c", 0.3107, 0.3107, 0.3107]], "relaxed_in": "r²SCAN", "starting_structure": "a calculated one from the Alexandria database"}, "values": {"sites": {"La": {"Vzz_1e21_V_per_m2": -27.5, "asymmetry": 0.0, "Vzz_axis": "along ⟨100⟩", "isotope": "139La", "quadrupole_coupling_size_MHz": 137, "highest_NQR_line_MHz": 29.4}, "Ru": {"Vzz_1e21_V_per_m2": -2.04, "asymmetry": 0.0, "isotope": "101Ru", "quadrupole_coupling_size_MHz": 22.7, "highest_NQR_line_MHz": 6.8}, "Ge": {"Vzz_1e21_V_per_m2": -9.65, "asymmetry": 0.0, "isotope": "73Ge", "quadrupole_coupling_size_MHz": 45.7, "highest_NQR_line_MHz": 7.62}}}, "ground_state": {"method": "r²SCAN", "program": "dft", "energy_above_hull_meV_per_atom": 47, "magnetic_order": "none"}, "notes_on_the_results": {"notes": ["Among the atoms of La, Vzz lies along 3 different directions.", "At Ru and Ge, a coarser mesh of k-points may change the gradient by up to a quarter, or by 0.04 × 10²¹ V/m² where it is small."]}, "run_times": {"this_property": ["r²SCAN single point with electric field gradients, 2 runs (11 atoms): 20 s (8×8×8 k-mesh) and 32 s (10×10×10 k-mesh) on 4 vCPUs (AMD EPYC)."]}}